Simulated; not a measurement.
{"material": "amorphous SiO₂/largely crystalline HfO₂ with an oxide layer of 75% Po and 25% Ta", "family": "dipole layers between amorphous silica and largely crystalline hafnia", "design": {"dopant": "Po", "codopant": "Ta", "share": 25}, "added_cations_1e14_per_cm2": {"Po": 5.44, "Ta": 1.81}, "method": "Learned potentials made this structure. NEP89 quenched the two films, and PET-MAD relaxed them, and then, with every mass set to 25 u, melted the middle of the stack at 5000 K, held it at 3200 K for 4.5 ps, cooled it to 1400 K in 9 ps and then to 100 K, and relaxed it. r²SCAN at 500 eV (PAW, Γ point, dipole correction) then relaxed it for up to 12 steps, towards 0.12 eV/Å. Atoms tagged 0 stayed where the potentials put them, and those tagged 2 moved as one body. The undoped stacks' and crystalline oxides' values were calculated beforehand in the DFT code, with the same PAW files. A threshold shift is the vacuum step of a blank, which is the same stack with a layer of HfO₂, less this stack's.", "check_against_measurements": "This method missed its check: for six elements, differences between mean shifts were 0.32 V off, where 0.25 was allowed and predicting no change gives 0.44. That supports a large change's direction, and not its size. The other quantities are unchecked. No measured shift was compared for Po.", "limits": "There is no silicon channel, gate metal or fixed charge, and the layer was put at the interface by hand. The potentials have no explicit long-range electrostatics. PET-MAD's energies favour large dipoles more than r²SCAN's do, so it probably exaggerates differences between layers. The slab's free faces can set its gap. The melt's height is fixed by an assumed volume for each oxide, which the added thickness mostly repeats.", "note": "This is one small glass. Its step scatters from glass to glass by 0.6 to 1.2 V, depending on the layer, so only the mean of many is a prediction. A state's shares are as the DFT code divides it among the atoms, and another division would give other shares.", "zero_of_the_shifts": "The blank only adds HfO₂ to HfO₂, which should shift nothing, yet its vacuum step lies 0.26 ± 0.05 V from that of the stack with no layer, for an unknown cause. So the zero of these shifts is unsure by about that much, and those from the blank were mostly more negative than the measured ones.", "threshold_shift_of_all_cells_V": {"mean": -0.857, "standard_error": 0.063, "cells": 126, "mean_from_the_stack_with_no_layer": -0.587}, "r2SCAN": {"vacuum_step_hafnia_less_silica_eV": -0.456, "slab_gap_eV": 2.606, "highest_filled_state_shares": {"Si": 0.0, "O": 0.96, "Hf": 0.04, "Po": 0.0, "Ta": 0.0}, "lowest_empty_state_shares": {"Si": 0.0, "O": 0.43, "Hf": 0.06, "Po": 0.43, "Ta": 0.08}, "threshold_shift_V": -1.461, "largest_force_left_eV_per_angstrom": 0.077, "dopants": {"Po": {"effective_coordination_number": 4.19, "oxygen_bond_angstrom": 2.112, "share_of_its_oxygens_on_Si": 0.35, "share_of_its_oxygens_on_Hf": 0.65}, "Ta": {"effective_coordination_number": 5.06, "oxygen_bond_angstrom": 1.942, "share_of_its_oxygens_on_Si": 0.18, "share_of_its_oxygens_on_Hf": 0.82}}, "Si_O_Si_bridges": 43, "oxygens_on_one_Si": 10, "O_O_bonds": 0}, "structure_from_the_learned_potentials": {"cell_angstrom": [10.5, 10.5, 30.0], "elements": "Si Si O O Si O Si O O O O O Si O O O Si O O O O Si O O Si O O O O O Si O O O O O O Si O O Si O O O Si O O O O O O Si O Si O O O Si O Si Si O Si Si Si Si Si O Si O Si O O O O Hf O Hf O O Hf O O Hf Hf Hf O Hf Hf O Hf O O O O O O O O Hf Hf O O O Hf Hf O Hf O O O O O Hf O O Hf Hf O O O Hf O O O O O Hf O O O Hf Hf O O O O Hf Hf Hf O O O O O O Po O Po Po Po O O O O O Ta O O O O Po O O O O O Ta Po", "tags": "1110110010101001010011110011100110001110111001110010000001111010000001102221222211111211211112222121222122122211211222111121112111222122112121211111111111111111111111111", "positions_angstrom": [[10.451, 7.675, 11.433], [9.67, 3.828, 11.644], [9.444, 7.668, 10.166], [8.092, 8.083, 7.901], [0.132, 2.522, 9.18], [1.216, 1.809, 15.736], [3.524, 4.917, 7.927], [3.116, 3.634, 6.982], [2.749, 8.523, 12.984], [4.098, 6.416, 5.435], [9.122, 2.315, 11.996], [0.769, 2.7, 6.006], [1.986, 9.7, 12.144], [2.774, 8.664, 6.405], [2.64, 6.227, 7.568], [7.626, 1.84, 9.867], [5.498, 5.743, 6.067], [0.17, 3.635, 10.373], [1.29, 6.825, 5.479], [4.812, 10.078, 5.999], [4.404, 8.082, 10.185], [4.704, 3.448, 10.139], [1.254, 6.778, 11.162], [5.584, 10.31, 10.216], [6.309, 0.128, 6.193], [5.06, 5.32, 7.574], [6.085, 8.719, 12.192], [4.66, 6.467, 12.297], [3.561, 4.413, 9.467], [6.863, 2.955, 7.636], [2.055, 2.389, 6.962], [5.09, 2.168, 9.225], [0.481, 9.207, 11.733], [10.346, 6.828, 7.82], [1.585, 2.335, 8.52], [8.13, 5.674, 8.914], [1.87, 0.468, 13.156], [5.801, 1.197, 14.078], [5.902, 0.82, 12.533], [6.619, 6.899, 6.011], [8.765, 1.219, 10.828], [10.085, 1.138, 9.871], [6.697, 6.756, 10.692], [3.594, 10.123, 8.434], [2.75, 7.057, 6.174], [8.405, 4.767, 11.331], [6.083, 4.284, 10.273], [0.927, 6.441, 14.565], [6.418, 1.572, 5.434], [9.166, 7.465, 5.579], [8.073, 10.364, 11.393], [3.431, 10.082, 6.828], [10.021, 4.987, 6.069], [7.791, 7.989, 6.294], [2.642, 0.963, 6.464], [6.151, 4.342, 5.46], [6.517, 0.387, 7.778], [5.428, 7.487, 11.334], [2.927, 10.157, 10.898], [4.106, 9.667, 9.893], [6.458, 10.159, 11.577], [9.66, 3.036, 7.989], [7.3, 5.325, 10.281], [9.029, 7.041, 8.74], [10.364, 6.546, 6.209], [6.956, 3.012, 6.003], [6.589, 1.735, 8.664], [8.534, 3.008, 5.607], [9.867, 3.431, 6.414], [10.473, 4.503, 12.891], [10.12, 5.884, 13.782], [7.341, 9.453, 5.741], [5.994, 7.323, 24.56], [8.386, 9.072, 22.553], [3.186, 0.322, 24.508], [3.681, 4.073, 18.771], [5.665, 2.073, 22.749], [9.803, 0.319, 23.038], [5.994, 0.323, 24.56], [3.137, 9.074, 22.551], [4.96, 5.111, 15.221], [5.309, 5.325, 18.984], [4.433, 9.547, 18.805], [8.644, 2.063, 20.345], [2.113, 6.066, 16.553], [7.138, 9.072, 24.137], [6.546, 8.378, 20.135], [7.769, 0.771, 16.133], [4.552, 7.323, 23.033], [1.794, 0.536, 20.157], [5.547, 0.696, 19.227], [4.394, 1.952, 14.341], [1.367, 8.526, 19.741], [5.665, 5.572, 22.748], [3.136, 2.074, 22.551], [0.744, 0.32, 24.564], [3.136, 5.576, 22.551], [9.883, 1.451, 18.689], [8.434, 3.824, 24.512], [5.346, 7.402, 18.941], [1.89, 5.57, 24.138], [5.994, 3.824, 24.562], [0.415, 9.071, 22.75], [1.69, 3.018, 18.718], [7.139, 5.572, 24.138], [1.889, 2.07, 24.138], [1.012, 4.492, 16.364], [7.139, 2.072, 24.139], [0.744, 3.821, 24.566], [3.185, 3.823, 24.506], [6.426, 4.357, 13.978], [3.99, 7.442, 17.294], [8.386, 2.074, 22.554], [0.201, 2.992, 17.248], [6.616, 4.2, 16.547], [3.186, 7.323, 24.509], [9.802, 7.32, 23.038], [4.553, 3.824, 23.034], [7.273, 0.513, 20.353], [9.738, 0.178, 20.895], [9.196, 9.072, 18.665], [1.682, 2.546, 20.699], [0.414, 5.571, 22.752], [4.646, 2.359, 18.73], [7.513, 6.592, 18.486], [9.57, 7.533, 20.885], [0.414, 2.071, 22.753], [8.231, 9.082, 20.535], [7.281, 3.395, 20.019], [8.97, 9.721, 15.995], [0.746, 7.32, 24.563], [1.891, 9.069, 24.137], [9.802, 3.82, 23.039], [6.945, 1.115, 17.788], [8.435, 7.323, 24.513], [8.435, 0.321, 24.511], [3.195, 3.789, 20.705], [7.3, 4.611, 18.492], [4.554, 0.324, 23.035], [3.239, 9.302, 20.411], [5.664, 9.074, 22.747], [4.448, 0.332, 20.978], [8.386, 5.575, 22.553], [6.113, 0.002, 15.11], [8.959, 5.346, 14.793], [8.982, 2.475, 15.958], [0.602, 6.597, 19.503], [4.154, 7.539, 20.628], [1.307, 10.343, 15.364], [2.632, 6.471, 12.87], [4.853, 8.402, 15.717], [3.705, 4.658, 16.723], [9.654, 7.062, 12.751], [6.508, 8.706, 17.273], [6.108, 6.709, 15.482], [9.184, 4.162, 18.025], [7.788, 3.87, 15.12], [0.351, 7.055, 17.525], [7.141, 2.052, 14.493], [3.491, 6.703, 14.94], [3.201, 9.962, 15.681], [8.416, 7.908, 16.978], [10.254, 3.336, 20.856], [3.486, 4.43, 13.915], [2.39, 5.839, 18.614], [4.114, 2.911, 11.548], [1.083, 10.175, 17.485], [0.308, 10.283, 19.107], [2.904, 2.666, 13.173]]}, "structure_after_r2SCAN": {"cell_angstrom": [10.5, 10.5, 30.0], "elements": "Si Si O O Si O Si O O O O O Si O O O Si O O O O Si O O Si O O O O O Si O O O O O O Si O O Si O O O Si O O O O O O Si O Si O O O Si O Si Si O Si Si Si Si Si O Si O Si O O O O Hf O Hf O O Hf O O Hf Hf Hf O Hf Hf O Hf O O O O O O O O Hf Hf O O O Hf Hf O Hf O O O O O Hf O O Hf Hf O O O Hf O O O O O Hf O O O Hf Hf O O O O Hf Hf Hf O O O O O O Po O Po Po Po O O O O O Ta O O O O Po O O O O O Ta Po", "tags": "1110110010101001010011110011100110001110111001110010000001111010000001102221222211111211211112222121222122122211211222111121112111222122112121211111111111111111111111111", "positions_angstrom": [[10.455, 7.705, 11.424], [9.663, 3.859, 11.635], [9.458, 7.686, 10.149], [8.092, 8.083, 7.901], [0.136, 2.536, 9.182], [1.272, 1.926, 15.69], [3.524, 4.917, 7.927], [3.116, 3.634, 6.982], [2.729, 8.615, 13.003], [4.098, 6.416, 5.435], [9.115, 2.347, 11.996], [0.769, 2.7, 6.006], [1.97, 9.772, 12.14], [2.774, 8.664, 6.405], [2.64, 6.227, 7.568], [7.633, 1.846, 9.86], [5.498, 5.743, 6.067], [0.169, 3.659, 10.37], [1.29, 6.825, 5.479], [4.812, 10.078, 5.999], [4.394, 8.109, 10.224], [4.694, 3.452, 10.146], [1.257, 6.794, 11.221], [5.586, 10.33, 10.221], [6.309, 0.128, 6.193], [5.06, 5.32, 7.574], [6.095, 8.753, 12.205], [4.661, 6.528, 12.362], [3.558, 4.424, 9.466], [6.863, 2.955, 7.636], [2.055, 2.389, 6.962], [5.093, 2.174, 9.231], [0.482, 9.24, 11.706], [10.346, 6.828, 7.82], [1.585, 2.335, 8.52], [8.13, 5.674, 8.914], [1.814, 0.554, 13.12], [5.807, 1.242, 14.072], [5.913, 0.869, 12.524], [6.619, 6.899, 6.011], [8.768, 1.241, 10.833], [10.094, 1.156, 9.887], [6.68, 6.771, 10.69], [3.594, 10.123, 8.434], [2.75, 7.057, 6.174], [8.397, 4.793, 11.328], [6.074, 4.29, 10.29], [0.907, 6.515, 14.52], [6.418, 1.572, 5.434], [9.166, 7.465, 5.579], [8.081, 10.389, 11.407], [3.431, 10.082, 6.828], [10.021, 4.987, 6.069], [7.791, 7.989, 6.294], [2.642, 0.963, 6.464], [6.151, 4.342, 5.46], [6.517, 0.387, 7.778], [5.429, 7.511, 11.366], [2.927, 10.209, 10.896], [4.103, 9.691, 9.905], [6.462, 10.189, 11.582], [9.66, 3.036, 7.989], [7.284, 5.34, 10.278], [9.029, 7.041, 8.74], [10.364, 6.546, 6.209], [6.956, 3.012, 6.003], [6.589, 1.735, 8.664], [8.534, 3.008, 5.607], [9.867, 3.431, 6.414], [10.464, 4.545, 12.882], [10.101, 5.937, 13.756], [7.341, 9.453, 5.741], [6.004, 7.435, 24.567], [8.396, 9.184, 22.56], [3.197, 0.434, 24.515], [3.678, 4.146, 18.752], [5.675, 2.185, 22.756], [9.813, 0.431, 23.046], [6.004, 0.435, 24.568], [3.147, 9.186, 22.558], [4.951, 5.246, 15.186], [5.32, 5.405, 18.958], [4.438, 9.652, 18.803], [8.669, 2.171, 20.366], [2.109, 6.153, 16.598], [7.148, 9.184, 24.145], [6.558, 8.412, 20.188], [7.799, 0.844, 16.1], [4.562, 7.435, 23.041], [1.805, 0.644, 20.145], [5.559, 0.792, 19.218], [4.392, 1.979, 14.337], [1.381, 8.644, 19.733], [5.675, 5.684, 22.755], [3.146, 2.186, 22.558], [0.755, 0.432, 24.571], [3.146, 5.688, 22.559], [9.88, 1.545, 18.682], [8.445, 3.936, 24.52], [5.337, 7.476, 18.983], [1.9, 5.682, 24.146], [6.004, 3.936, 24.569], [0.425, 9.183, 22.758], [1.693, 3.094, 18.716], [7.149, 5.684, 24.146], [1.9, 2.182, 24.146], [1.01, 4.59, 16.361], [7.149, 2.184, 24.146], [0.754, 3.933, 24.574], [3.195, 3.935, 24.514], [6.415, 4.451, 13.984], [3.964, 7.526, 17.35], [8.396, 2.186, 22.561], [0.212, 3.08, 17.241], [6.626, 4.317, 16.553], [3.196, 7.435, 24.517], [9.812, 7.432, 23.046], [4.563, 3.936, 23.042], [7.3, 0.604, 20.315], [9.762, 0.28, 20.89], [9.185, 9.186, 18.68], [1.705, 2.65, 20.725], [0.424, 5.683, 22.759], [4.662, 2.445, 18.685], [7.602, 6.657, 18.521], [9.597, 7.634, 20.862], [0.424, 2.183, 22.761], [8.216, 9.189, 20.556], [7.28, 3.464, 20.022], [8.964, 9.775, 15.996], [0.756, 7.432, 24.57], [1.901, 9.181, 24.145], [9.812, 3.932, 23.047], [6.938, 1.162, 17.731], [8.445, 7.435, 24.52], [8.445, 0.433, 24.518], [3.212, 3.885, 20.685], [7.305, 4.7, 18.51], [4.564, 0.436, 23.043], [3.251, 9.426, 20.425], [5.674, 9.186, 22.755], [4.465, 0.453, 20.968], [8.396, 5.687, 22.561], [6.156, 0.027, 15.072], [8.944, 5.429, 14.781], [9.004, 2.544, 15.909], [0.61, 6.716, 19.56], [4.113, 7.636, 20.607], [1.287, 10.461, 15.364], [2.626, 6.567, 12.927], [4.843, 8.519, 15.814], [3.716, 4.76, 16.696], [9.62, 7.108, 12.724], [6.499, 8.735, 17.342], [6.074, 6.849, 15.455], [9.17, 4.208, 17.99], [7.773, 3.948, 15.129], [0.292, 7.132, 17.59], [7.107, 2.14, 14.502], [3.463, 6.819, 14.969], [3.169, 10.044, 15.648], [8.437, 7.991, 17.049], [10.273, 3.452, 20.849], [3.459, 4.496, 13.897], [2.362, 5.888, 18.62], [4.053, 2.936, 11.544], [1.041, 10.29, 17.456], [0.312, 10.392, 19.119], [2.907, 2.714, 13.204]]}, "run_times": ["melt and quench of 2 cells with the learned potential PET-MAD, 64 runs (169 atoms): 2,143 to 4,948 s each on 4 vCPUs (AMD EPYC, Intel Xeon).", "r²SCAN relaxation, 128 runs (169 atoms): 543 to 2,041 s each on 16 vCPUs (AMD EPYC, Intel Xeon).", "HSE06 single point, 4 runs (169 atoms): 779 to 1,603 s each on 16 vCPUs (AMD EPYC)."]}